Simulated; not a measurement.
{"formula": "Sr2PtGe2", "space_group": "C2/m", "property": "optical response and colour of a metal", "method": {"name": "r²SCAN", "program": "dft", "known_error": "In our tests on 21 metals, its reflectance near 633 nm missed the measured one by 4 percentage points in the median, but by 19 to 28 in copper, TiN and AuAl₂, and in an earlier test by 38 in VN."}, "notes": ["The spectrum is that of independent particles, without local fields or spin–orbit coupling. The free electrons' damping isn't calculated, but taken as 0.1 eV. The transitions between bands are smeared by 0.1 eV, and their lifetimes, which would smooth peaks and dips, are left out.", "A reflectance is a flat surface's at normal incidence, and the colour is that of its mirror reflection in daylight. They and ε are means over polarisations. The film is free-standing and has that mean ε, and the sunlight is AM1.5G. The sphere is far smaller than the wavelength, and a value for a range is a mean over photon energy. The dip is the lowest clear local minimum from 390 to 750 nm, and its place is only rough.", "The lowest plasmon is taken as the first energy at which ε₁ rises through zero with an ε₂ under 2, or under 5 if that zero is sharp. The strongest peak of energy loss can lie far higher. Over 8 eV ε₁ often grazes zero, so the plasmon can be many eV wide, and another zero could have counted. Its energy hasn't been tested against measurement."], "structure": {"cell": {"a": 11.574, "b": 4.475, "c": 10.966, "beta": 117.9}, "sites": [["Sr", "4i", 0.0014, 0, 0.3332], ["Sr", "4i", 0.1875, 0, 0.1084], ["Pt", "4i", 0.2819, 0, 0.6582], ["Ge", "4i", 0.3209, 0, 0.4393], ["Ge", "4i", 0.492, 0, 0.116]], "relaxed_in": "r²SCAN", "starting_structure": "a calculated one from the Open Quantum Materials Database"}, "values": {"unscreened_plasma_energy_of_free_electrons_eV": 3.18, "least_unscreened_plasma_energy_over_polarisations_eV": 1.86, "polarisation_of_plasmon_and_onset": "in the direction in which the crystal conducts best", "lowest_plasmon_eV": 12.57, "interband_onset_eV": null, "reflectance_percent": {"450 nm": 38, "550 nm": 42, "633 nm": 38, "650 nm": 39}, "permittivity_at_633_nm": {"ε1": 4.5, "ε2": 9.6}, "dip_in_reflectance": {"wavelength_nm": 620, "reflectance_percent": 38}, "interband_ε2": {"0.5 eV": 38, "0.75 eV": 21, "1 eV": 14, "1.25 eV": 12, "1.5 eV": 11, "2 eV": 9.7, "3 eV": 9.6, "5 eV": 6.5}, "colour_CIELAB": {"L*": 70, "a*": -4, "b*": 2, "C*": 5}, "sunlight_absorbed_by_an_opaque_piece_percent": 53, "daylight_through_a_10_nm_film_percent": 36, "width_of_hyperbolic_range_eV": 0.0, "absorption_of_a_small_sphere_in_water_um2_per_um3": {"400 to 700 nm": 19, "700 to 1350 nm": 8.6}, "mean_interband_ε2_from_800_to_2500_nm": 17}, "ground_state": {"method": "r²SCAN", "program": "dft", "energy_above_hull_meV_per_atom": 80, "magnetic_order": "none"}, "notes_on_the_results": {"notes": ["The free electrons' plasma energy is 3.18 eV (4.3 along b, 2.9 nearly perpendicular to the ab plane and 1.9 at 8° from a). The plasmon is given for light polarised in the direction in which the crystal conducts best. That polarisation's ε₁ first rises through zero at 1.95 eV, but with an ε₂ of 8.5 that is too damped to count as a plasmon. The lowest zero that is sharp, or has little loss, is the plasmon at 12.57 eV.", "Up to 8 eV, the mean ε₂ of the transitions between bands has a local peak of 13 at 2.4 eV. For light polarised in the direction in which the crystal conducts best, the ε₂ of the transitions between bands is already over 1 at 0.3 eV, the lowest energy that is looked at, so no onset is given. A clear window, in which it stays under 1 just above the plasmon, is looked for only where the plasmon lies under 5 eV.", "At 633 nm, depending on the polarisation, the reflectance runs from 35 to 39%, a contrast of 4 points.", "The absorption of a small sphere of it in water has no strong, clear peak between 0.5 and 5 eV, but rises to 64 μm² per μm³ by 5 eV. The sphere's plasmon needs ε₁ near −3.5 and a small ε₂.", "From 2.61 eV to 5.75 eV, ε₁ is negative for one polarisation and positive for another, and that is the widest of several such stretches. But to count as hyperbolic it has to be larger in size than ε₂ in both, and no such range is 0.05 eV wide. Within that stretch it comes nearest at 3.54 eV, where ε is −3.1 + 11i nearly perpendicular to the ab plane and 2.4 + 8.4i at 6° from a.", "The remaining notes are on the crystal's structure and ground state.", "Another structure of this formula, one from Alexandria in space group C2/m too but with its atoms arranged differently, lies 28 meV per atom below the crystal."]}, "run_times": {"this_property": ["r²SCAN single point with independent-particle optics (10 atoms, 288 k-points, 144-point k-mesh for the optics, 168 bands, k·p interpolation between the k-points): 50 s on 16 vCPUs (AMD EPYC)."]}}